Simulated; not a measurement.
{"title": "Selective deposition: binding and first reactions of SiPh(OMe)₃ [trimethoxy(phenyl)silane] on bare Mo(110)", "notation": "A star marks what is bound to the surface. Ph is phenyl and OMe is methoxo.", "series": [{"series": "Selective deposition: SiPh(OMe)₃ [trimethoxy(phenyl)silane] on each surface", "what_changes": "the surface"}, {"series": "Selective deposition: each inhibitor on bare Mo(110)", "what_changes": "the inhibitor"}], "method": {"slab": "The slab was cut from the bulk crystal, with 4 atomic layers. The lowest 2 are held at the bulk's places. For this record DFT relaxed all but the 32 held atoms of the slab's 64 (Mo₆₄), in a periodic cell of 10.89 by 10.89 Å at 109° (1.12 nm²) that is 30 Å high.", "dft": "Plane-wave PAW DFT, with a cutoff of 540 eV (around which the plane waves fade out), a 3×3 mesh of k-points centred on Γ, Gaussian smearing of 0.2 eV and a dipole correction. Each gas is one molecule in a box, at the same cutoff. Structures were converged on r²SCAN+rVV10's own forces, to 0.03 eV/Å unless a doubt says otherwise, by our optimiser, in which a learned potential only chooses the next point. Each energy is then a single point with a search for lower electronic states, magnetic ones included. The values in optB88-vdW, rev-vdW-DF2 and RPBE are such single points on r²SCAN+rVV10's structures, and not those methods' own minima or saddles. RPBE has no dispersion term, so can put a state that dispersion binds, as it does a large adsorbed molecule, far too high.", "search_for_poses": "Poses of the whole molecule were proposed by the learned potential PET-MAD-S 1.6.0 and another learned potential, from 240 starts and by brief heating. DFT relaxed 6 of the lowest. The bound state is the lowest that stayed whole, of those and of the reactions' own starts, and a lower one may exist.", "search_for_reactions": "The sorts of reaction were chosen by rule, from the molecule's groups and the face's sites. Each was searched with the potential PET-MAD (PET-MAD-S 1.6, learned from r²SCAN without spin), with D3(BJ) added, from many docked starts at a few sites of each kind and from the lowest poses, by climbing from half-made bonds and by driving them. DFT followed the likeliest paths of the likeliest sorts, going by their tops and by how firmly their products are held. A product is its own path's, and a lower one may lie at another site. A saddle has a negative curvature in DFT, and was followed down on both sides. No barrier was searched for between the gas, the bound state and a path's own start. A lower path, or another reaction altogether, may exist.", "warnings": "The optimiser's points go through the program's interface for dynamics, which can warn of a trajectory's energy whenever the search jumps to an unrelated structure. A real change of electronic state at a given structure shows against its single point, and is then listed as a doubt.", "states": "All of these are r²SCAN+rVV10's, unless a key names another method. An atom's number is its place in the cell, and a bonded neighbour is any atom within about 1.3 times the sum of the covalent radii, which at a saddle can be a mere contact. Energies count from the surface before the step, with any arriving gas far away. An imaginary wavenumber is from DFT's curvature along a direction that the optimiser's model gave, so its size is a lower limit. Where a molecule has no bound empty level, its LUMO is a state of its box. A d band's centre is taken from 10 eV below the Fermi level to 5 eV above. The dipole is the whole cell's, and is positive where its positive end is on top. Lists of vibrations hold the other atoms still, and so can give a smaller imaginary one. Positions are those of the molecule and the atoms that hold it, with the vacuum along +z."}, "known_errors": ["This method's transition states missed our check against measurements: r²SCAN+rVV10 put 18 of 19, mostly of small molecules on silicon and metals, lower against the gas than experiments do, and was off by 0.38 eV on average (76% of their mean size, or 3.7 decades in a rate at 250 °C), and rev-vdW-DF2 by 0.30 eV (59%). A second check judged r²SCAN+rVV10's mean errors by pass marks that we fixed beforehand. Its measurements are mostly of small molecules, and its desorptions mostly of weakly bound ones, near 200 K. The 55 free-energy barriers to desorption from metals were 22% off, mostly too high, which passes, but is no better than guessing one value for all (rev-vdW-DF2 was 30% off, mostly too low, and misses). Without Au and Ag r²SCAN+rVV10's error is 32%, which would miss. The 31 on bare oxides and graphite were 18% off, which passes (rev-vdW-DF2 was 29% off, and misses). The 20 prefactors of desorption were 1.5 decades off, mostly too high, which only just passes, but is no better than guessing one value for all. The 16 free-energy barriers to a first reaction on metals were 26% off, mostly too low, which misses (rev-vdW-DF2 was 26% off, mostly too low, and misses). The 14 free-energy barriers to a layer's decomposition on metals were 51% off, mostly too high, which misses, and is no better than guessing one value for all (rev-vdW-DF2 was 50% off, and misses). The worst was four times too high, in a perfect layer that left its fragments no free site, and 3 more layers gave no value. The 10 chances that a precursor reacts at a collision were 4.2 decades off, too high in 8, which misses, and is no better than guessing one value for all (rev-vdW-DF2 was 4.0 decades off, too high in 8, and misses). About half of those references are our estimates from the dose that saturates a face, whereas the calculation is for its best site. The 12 chances that H₂ or CH₄ reacts at a collision with a metal were 1.6 decades off, too high in 12, which passes (rev-vdW-DF2 was 1.0 decades off, too high in 10, and passes). The 43 full layers' densities were 27% off, which misses. On metals the outcome was right for 42 of 43 molecules that react on heating, and 18 of 27 that leave whole, which misses. Another 5 of its slowest cases hadn't ended. No rate was checked for a precursor of Mo, Ru or Hf, on a native oxide, or for any precursor on a layer.", "In r²SCAN+rVV10, 39 bound states moved by 0.02 eV on average (1% of the binding), and by 0.2 eV at most. The tops of 34 fastest reactions moved by 0.11 eV (11% of the barrier): four were lower by 0.1 to 0.5 eV, and three were higher, the worst by 0.8 and 1.2 eV. Once a slower reaction's top fell by 0.5 eV, which made it the fastest. Both searches share their potentials and their rules for sites, so they can miss the same path.", "Outside the rates, energies are electronic ones, extrapolated to no smearing, with no zero-point, thermal or entropy terms and no spin–orbit coupling. They hold for this slab and coverage, and the slab's size wasn't varied for this case.", "The face is one ideal slab, without steps, defects or impurities other than any that its description names, and it carries one such molecule in each cell.", "These are calculated steps on ideal slabs, and no forecast of whether or where a film grows, even where the methods agree. A rule that we built on such steps called 22 of 50 published cases of selective deposition rightly (44%), where always saying “no selectivity” gets 25."], "doubts": ["Some of these results are doubtful; see the notes after them."], "binding": {"value": {"quantity": "adsorption energy, which is negative where it binds. With its sign turned it's the barrier to desorption, if none lies in the way of adsorption", "eV": {"r²SCAN+rVV10": -4.49, "optB88-vdW": -3.8, "rev-vdW-DF2": -3.99, "RPBE": -1.16}, "agreement": "The slab's 3 methods with dispersion agree on the sign, and span 0.69 eV, or 15% of r²SCAN+rVV10's value. RPBE, without dispersion, has the same sign as r²SCAN+rVV10."}, "relaxed_poses_above_the_lowest_in_r²SCAN+rVV10_eV": "0.00, 0.07, 0.43, 0.44 (it reacted), 0.49, 0.53. These are the relaxations' own energies, before any search for a lower magnetic state.", "held_by": "10 bonds between its C and the face's Mo, 2 bonds between its O and the face's Mo and 1 bond between its Si and the face's Mo", "shortest_distances_Å": {"its C to the face's Mo": 2.18, "its O to the face's Mo": 2.28, "its Si to the face's Mo": 3.14}, "its_most_stretched_bond": "C–C, by 5%", "states": {"the surface alone": {"bonded_neighbours_Å": {"Mo57": "10 Mo at 2.65 to 3.14", "Mo61": "10 Mo at 2.65 to 3.15"}, "bader_charges_e": {"Mo57": -0.07, "Mo61": -0.07}, "work_function_eV": 4.74, "d_band_centres_from_the_fermi_level_eV": {"Mo57": -0.34, "Mo61": -0.34}, "dipole_e_Å": 0.08}, "the free molecule": {"bonded_neighbours_Å": {"Si65": "O83 1.63, O88 1.63, O78 1.64, C71 1.85", "C67": "H73 1.08, C66 1.39, C68 1.39", "C71": "C66 1.40, C70 1.40, Si65 1.85"}, "bader_charges_e": {"Si65": 3.23, "C67": -0.01, "C71": -0.73}, "homo_lumo_gap_eV": {"r²SCAN+rVV10": 5.14}}, "the bound molecule": {"bonded_neighbours_Å": {"Mo57": "C67 2.20, C66 2.48, C68 2.64, 10 Mo at 2.72 to 3.15", "Mo61": "C71 2.18, C66 2.58, C70 2.59, 10 Mo at 2.73 to 3.19, Si65 3.14", "Si65": "O78 1.64, O88 1.66, O83 1.67, C71 1.80, Mo61 3.14", "C67": "H73 1.08, C66 1.43, C68 1.45, Mo57 2.20", "C71": "C70 1.47, C66 1.47, Si65 1.80, Mo61 2.18"}, "bader_charges_e": {"Mo57": 0.3, "Mo61": 0.3, "Si65": 3.21, "C67": -0.19, "C71": -1.03, "sum over the atoms from the gas": -1.36}, "work_function_eV": 3.06, "dipole_e_Å": 1.09}}, "vibrations": {"method": "r²SCAN+rVV10, harmonic, with imaginary wavenumbers written as negative", "moving_atoms": "C9H14O3Si", "zero_point_energy_less_the_reactants_eV": -0.1, "wavenumbers_per_cm": [3152, 3151, 3126, 3115, 3100, 3076, 3070, 3055, 3041, 3039, 2992, 2990, 2985, 2905, 1498, 1497, 1489, 1485, 1479, 1469, 1462, 1450, 1446, 1410, 1373, 1363, 1340, 1281, 1230, 1204, 1198, 1194, 1181, 1173, 1173, 1111, 1101, 1085, 1072, 1034, 1026, 974, 973, 920, 880, 869, 851, 784, 751, 706, 683, 645, 644, 595, 549, 541, 506, 491, 455, 338, 321, 303, 261, 255, 250, 242, 235, 219, 189, 169, 157, 143, 127, 115, 96, 92, 82, 74, 60, 49, 49]}, "positions_Å": "Mo49 3.67 5.12 12.68; Mo57 -1.81 5.13 12.66; Mo58 -2.77 7.74 12.60; Mo61 0.94 5.11 12.70; Mo62 0.00 7.69 12.67; Mo64 1.84 2.54 12.68; Si65 2.18 4.25 15.45; C66 -0.56 4.64 14.75; C67 -1.73 5.46 14.84; C68 -1.57 6.88 14.62; C69 -0.28 7.51 14.84; C70 0.89 6.68 14.76; C71 0.79 5.22 14.87; H72 -0.66 3.60 15.07; H73 -2.62 5.07 15.32; H74 -2.45 7.50 14.88; H75 -0.22 8.49 15.31; H76 1.83 7.13 15.08; C77 1.24 4.20 17.96; O78 2.35 4.19 17.08; H79 0.49 4.93 17.64; H80 0.76 3.21 18.01; H81 1.59 4.46 18.96; C82 2.21 1.50 15.77; O83 1.99 2.67 14.95; H84 1.36 0.83 15.62; H85 2.30 1.80 16.82; H86 3.13 1.02 15.44; C87 4.76 5.21 15.79; O88 3.62 4.91 14.95; H89 5.07 6.23 15.57; H90 4.49 5.09 16.83; H91 5.56 4.52 15.52"}, "reactions": [{"sort": "scission of its Si–OMe bond", "equation": "SiPh(OMe)₃ → SiPh(OMe)₂* + OMe*", "reacting_bonds": {"where_the_path's_search_began": "with the molecule's Si brought to a Mo atom bonded to ten Mo, and its O to a Mo atom bonded to ten Mo", "bonds_to_break": ["Si65–O83"], "pairs_that_the_search_drew_together": ["Si65–Mo53", "O83–Mo49"]}, "outcome": "One saddle was found on the path. The product has a lower form, which a learned potential found and DFT relaxed, and the way to it wasn't calculated. The reaction energy is that form's.", "doubts": ["Some of these results are doubtful; see the notes after them."], "values": [{"quantity": "barrier, from the bound molecule to the highest saddle", "eV": {"r²SCAN+rVV10": 0.51, "optB88-vdW": 0.51, "rev-vdW-DF2": 0.44, "RPBE": 0.64}, "agreement": "The slab's 3 methods with dispersion span 0.07 eV, or 14% of r²SCAN+rVV10's value."}, {"quantity": "energy of the highest saddle, from the reactants apart", "eV": {"r²SCAN+rVV10": -3.98, "optB88-vdW": -3.3, "rev-vdW-DF2": -3.55, "RPBE": -0.52}, "agreement": "The slab's 3 methods with dispersion agree on the sign, and span 0.68 eV, or 17% of r²SCAN+rVV10's value. RPBE, without dispersion, has the same sign as r²SCAN+rVV10."}, {"quantity": "reaction energy with all the products on the surface, from the reactants apart", "eV": {"r²SCAN+rVV10": -5.04, "optB88-vdW": -4.33, "rev-vdW-DF2": -4.56, "RPBE": -1.62}, "agreement": "The slab's 3 methods with dispersion agree on the sign, and span 0.71 eV, or 14% of r²SCAN+rVV10's value. RPBE, without dispersion, has the same sign as r²SCAN+rVV10."}], "states": [{"state": "the path's start", "is": "a minimum", "energy_eV": -4.11, "lengths_Å": {"Si65–O83": 1.8, "Si65–Mo53": 2.87, "O83–Mo49": 2.2}, "bonded_neighbours_Å": {"Mo49": "O83 2.20, 10 Mo at 2.64 to 3.17, Si65 2.67", "Mo53": "C71 2.22, C66 2.47, C70 2.62, 10 Mo at 2.67 to 3.22, Si65 2.87", "Si65": "O78 1.66, O83 1.80, O88 1.94, C71 1.87, Mo49 2.67, Mo52 2.73, Mo53 2.87", "O83": "C82 1.43, Si65 1.80, Mo49 2.20"}, "bader_charges_e": {"Mo49": 0.29, "Mo53": 0.31, "Si65": 2.36, "O83": -1.36, "sum over the atoms from the gas": -1.8}, "work_function_eV": 3.42, "dipole_e_Å": 0.87, "other_bonds_since_the_reactants": "Mo49–Si65, Mo52–Si65, Mo52–O88, Mo53–C66, Mo53–C70, Mo53–C71, Mo54–C66, Mo56–O88 and 4 more formed"}, {"state": "the saddle", "is": "a saddle", "energy_eV": -3.98, "lengths_Å": {"Si65–O83": 2.12, "Si65–Mo53": 2.79, "O83–Mo49": 2.17}, "imaginary_wavenumber_per_cm": 194, "bonded_neighbours_Å": {"Mo49": "O83 2.17, Si65 2.58, 10 Mo at 2.63 to 3.22", "Mo53": "C71 2.23, C66 2.52, C70 2.63, 10 Mo at 2.65 to 3.24, Si65 2.79", "Si65": "O78 1.65, O88 1.89, O83 2.12, C71 1.87, Mo49 2.58, Mo52 2.74, Mo53 2.79", "O83": "C82 1.43, Si65 2.12, Mo49 2.17"}, "bader_charges_e": {"Mo49": 0.3, "Mo53": 0.3, "Si65": 2.15, "O83": -1.24, "sum over the atoms from the gas": -1.94}, "work_function_eV": 3.39, "dipole_e_Å": 0.88, "other_bonds_since_the_reactants": "Mo52–Si65, Mo52–O88, Mo53–C66, Mo53–C70, Mo53–C71, Mo54–C66, Mo56–O88, Mo57–C69 and 3 more formed"}, {"state": "the path's end", "is": "a minimum", "energy_eV": -4.45, "lengths_Å": {"Si65–O83": 2.96, "Si65–Mo53": 2.74, "O83–Mo49": 2.21}, "bonded_neighbours_Å": {"Mo49": "O83 2.21, Si65 2.57, 10 Mo at 2.66 to 3.23", "Mo53": "C71 2.24, C66 2.52, C70 2.70, 10 Mo at 2.66 to 3.24, Si65 2.74", "Si65": "O78 1.65, O88 1.78, C71 1.87, Mo49 2.57, Mo52 2.73, Mo53 2.74", "O83": "C82 1.42, Mo50 2.08, Mo49 2.21"}, "bader_charges_e": {"Mo49": 0.33, "Mo53": 0.28, "Si65": 2.0, "O83": -1.18, "sum over the atoms from the gas": -2.07}, "work_function_eV": 3.31, "dipole_e_Å": 0.93, "other_bonds_since_the_reactants": "Mo49–Si65, Mo50–O83, Mo52–Si65, Mo52–O88, Mo53–C66, Mo53–C70, Mo53–C71, Mo54–C66 and 5 more formed"}, {"state": "the settled product", "bonded_neighbours_Å": {"Mo49": "Si65 2.51, 10 Mo at 2.63 to 3.15", "Mo53": "C71 2.21, C66 2.50, C70 2.54, 10 Mo at 2.69 to 3.19, Si65 2.82", "Si65": "O78 1.66, O88 1.75, C71 1.88, Mo49 2.51, Mo53 2.82", "O83": "C82 1.44, Mo62 2.14, Mo50 2.21, Mo61 2.21"}, "bader_charges_e": {"Mo49": 0.04, "Mo53": 0.31, "Si65": 2.02, "O83": -1.22}, "work_function_eV": 3.3, "dipole_e_Å": 0.93}], "vibrations_at_its_top": {"method": "r²SCAN+rVV10, harmonic, with imaginary wavenumbers written as negative", "moving_atoms": "C9H14MoO3Si", "zero_point_energy_less_the_reactants_eV": -0.15, "wavenumbers_per_cm": [3153, 3147, 3141, 3117, 3085, 3079, 3063, 3055, 3044, 3022, 2983, 2967, 2940, 2900, 1496, 1489, 1475, 1472, 1467, 1461, 1456, 1440, 1435, 1431, 1396, 1383, 1340, 1305, 1230, 1197, 1172, 1166, 1161, 1160, 1156, 1122, 1106, 1093, 1045, 996, 987, 979, 968, 912, 888, 887, 865, 762, 711, 684, 638, 629, 558, 529, 484, 455, 432, 403, 365, 338, 315, 302, 293, 279, 269, 261, 250, 238, 214, 187, 168, 161, 156, 153, 144, 138, 133, 112, 109, 86, 69, 48, 38, -196]}, "positions_Å": {"the saddle": "Mo49 3.61 5.09 12.66; Mo52 4.51 2.62 12.68; Mo53 6.46 5.21 12.62; Mo54 5.41 7.76 12.55; Mo56 7.26 2.51 12.65; Mo57 9.13 5.13 12.74; Mo58 8.21 7.72 12.63; Si65 4.89 4.36 14.77; C66 6.51 6.81 14.57; C67 7.74 7.55 14.81; C68 8.98 6.84 14.84; C69 8.98 5.40 14.93; C70 7.73 4.71 14.87; C71 6.45 5.37 14.85; H72 5.59 7.37 14.79; H73 7.68 8.54 15.25; H74 9.87 7.37 15.19; H75 9.83 4.90 15.40; H76 7.76 3.66 15.15; C77 4.70 4.58 17.45; O78 4.27 3.97 16.25; H79 5.57 4.05 17.86; H80 4.97 5.63 17.31; H81 3.89 4.52 18.18; C82 2.48 6.00 15.55; O83 3.57 6.01 14.62; H84 1.68 6.65 15.16; H85 2.81 6.39 16.51; H86 2.08 4.99 15.68; C87 5.74 1.70 15.57; O88 5.75 2.70 14.53; H89 6.15 0.77 15.15; H90 6.39 2.04 16.39; H91 4.73 1.55 15.93", "the settled product": "Mo49 3.65 5.05 12.59; Mo50 2.76 7.66 12.65; Mo52 4.54 2.57 12.70; Mo53 6.42 5.16 12.64; Mo54 5.35 7.71 12.60; Mo57 9.12 5.08 12.71; Mo58 8.20 7.70 12.66; Mo61 0.97 5.12 12.64; Mo62 10.84 7.76 12.63; Si65 4.72 4.48 14.79; C66 6.49 6.74 14.57; C67 7.73 7.46 14.84; C68 8.94 6.71 14.88; C69 8.92 5.26 14.90; C70 7.64 4.60 14.80; C71 6.40 5.31 14.84; H72 5.57 7.32 14.79; H73 7.69 8.45 15.28; H74 9.82 7.22 15.26; H75 9.74 4.74 15.38; H76 7.63 3.54 15.07; C77 4.53 4.95 17.48; O78 3.92 4.72 16.22; H79 4.34 4.10 18.14; H80 5.62 5.09 17.38; H81 4.10 5.85 17.93; C82 1.43 6.83 15.45; O83 1.27 6.81 14.03; H84 0.66 6.22 15.92; H85 1.36 7.86 15.80; H86 2.41 6.40 15.70; C87 4.85 1.89 15.90; O88 5.16 2.79 14.83; H89 5.21 0.90 15.61; H90 5.37 2.22 16.81; H91 3.78 1.86 16.08"}, "notes_on_the_results": {"doubts": ["In the saddle the molecule comes within 2.8 Å of its periodic image, so the values are those of a crowded layer."]}}, {"sort": "scission of one of its C–H bonds", "equation": "SiPh(OMe)₃ → C₉H₁₃O₃Si* + H*, by C–H scission", "reacting_bonds": {"where_the_path's_search_began": "at a C bonded to three H and one O, with the molecule's H brought to a Mo atom bonded to ten Mo, and its C to a Mo atom bonded to ten Mo", "bonds_to_break": ["C82–H84"], "pairs_that_the_search_drew_together": ["H84–Mo61", "C82–Mo49"]}, "outcome": "One saddle was found on the path.", "doubts": ["Some of these results are doubtful; see the notes after them."], "values": [{"quantity": "barrier, from the bound molecule to the highest saddle", "eV": {"r²SCAN+rVV10": 0.86, "optB88-vdW": 0.89, "rev-vdW-DF2": 0.81, "RPBE": 0.95}, "agreement": "The slab's 3 methods with dispersion span 0.08 eV, or 9% of r²SCAN+rVV10's value."}, {"quantity": "energy of the highest saddle, from the reactants apart", "eV": {"r²SCAN+rVV10": -3.63, "optB88-vdW": -2.92, "rev-vdW-DF2": -3.17, "RPBE": -0.21}, "agreement": "The slab's 3 methods with dispersion agree on the sign, and span 0.71 eV, or 20% of r²SCAN+rVV10's value. RPBE, without dispersion, has the same sign as r²SCAN+rVV10."}, {"quantity": "reaction energy with all the products on the surface, from the reactants apart", "eV": {"r²SCAN+rVV10": -5.09, "optB88-vdW": -4.21, "rev-vdW-DF2": -4.48, "RPBE": -1.42}, "agreement": "The slab's 3 methods with dispersion agree on the sign, and span 0.88 eV, or 17% of r²SCAN+rVV10's value. RPBE, without dispersion, has the same sign as r²SCAN+rVV10."}], "states": [{"state": "the saddle", "is": "a saddle", "energy_eV": -3.63, "lengths_Å": {"C82–H84": 1.47, "H84–Mo61": 1.84, "C82–Mo49": 2.92}, "imaginary_wavenumber_per_cm": 1206, "bonded_neighbours_Å": {"Mo49": "O83 2.21, 10 Mo at 2.62 to 3.20", "Mo61": "H84 1.84, C82 2.48, 10 Mo at 2.69 to 3.21", "C82": "H85 1.09, H86 1.10, O83 1.45, Mo61 2.48", "H84": "Mo61 1.84"}, "bader_charges_e": {"Mo49": 0.21, "Mo61": 0.14, "C82": 0.24, "H84": -0.13, "sum over the atoms from the gas": -1.71}, "work_function_eV": 3.19, "dipole_e_Å": 1.01, "other_bonds_since_the_reactants": "Mo49–O83, Mo52–O88, Mo53–C66, Mo53–C70, Mo53–C71, Mo54–C66, Mo57–C68, Mo57–C69 and 3 more formed"}, {"state": "the path's end", "is": "a minimum", "energy_eV": -5.09, "lengths_Å": {"C82–H84": 2.77, "H84–Mo61": 2.05, "C82–Mo49": 2.69}, "bonded_neighbours_Å": {"Mo49": "O83 2.19, 10 Mo at 2.63 to 3.11, C82 2.69", "Mo61": "H84 2.05, C82 2.29, 10 Mo at 2.65 to 3.18", "C82": "H85 1.10, H86 1.12, O83 1.51, Mo61 2.29, Mo64 2.52, Mo49 2.69", "H84": "Mo62 1.91, Mo50 2.04, Mo61 2.05"}, "bader_charges_e": {"Mo49": 0.27, "Mo61": 0.32, "C82": -0.03, "H84": -0.5, "sum over the atoms from the gas": -2.35}, "work_function_eV": 3.23, "dipole_e_Å": 0.98, "other_bonds_since_the_reactants": "Mo49–O83, Mo50–H84, Mo52–O88, Mo53–C66, Mo53–C70, Mo53–C71, Mo54–C66, Mo57–C68 and 7 more formed"}], "notes_on_the_results": {"doubts": ["In the saddle the molecule comes within 2.9 Å of its periodic image, so the values are those of a crowded layer."]}}], "rates": {"about": "Rates are by transition-state theory, from each named method's energies on r²SCAN+rVV10's structures, with a value for each temperature. The spread is the range of the methods' logarithms. rev-vdW-DF2 and optB88-vdW are close kin, so their agreement shows little. Gases are ideal, with their translation, rigid rotation, symmetry number and spin. Calculated vibrations are r²SCAN+rVV10's harmonic ones, of the whole molecule and of the surface's light atoms that it engages. A small imaginary one counts as real, and any under 50 cm⁻¹ is raised to that. Estimated vibrations come from a rule of ours, which turns a gas's rigid motions into soft vibrations and is fitted to calculated ones, so their prefactors are only typical ones. On 919 calculated states, most of them outside that fit, it misses the free energy's thermal part by 12% on average (about 13-fold in a rate at 280 °C), and by far more with bulky ligands, so it's shifted to match a like calculated state where there is one. Every site is taken to cover 0.2 nm², to match the calculated one, to ignore its neighbours and to trap each molecule that strikes it while it's empty. Desorption follows from that by detailed balance. “At once” marks a constant over kT/h, about 10¹³ s⁻¹, where this theory fails and no spread is given. A reaction's rate is how fast an unreacted site is converted for good, if that were its only reaction. A product can fall back until its by-product leaves, or until a further step uses it up, which is assumed to take a second. Only the time that a site spends unreacted is counted, so a rate can exceed that step's. An H atom that splits off an arriving molecule on a metal is assumed not to return. The rate includes the wait for a molecule, so it can't exceed the collisions, and methods that all reach that limit may still differ on the barrier. Tunnelling, other conformers and a weakly bound molecule's free gliding are left out, so the spread isn't the whole error. These are single steps on an ideal face, and not rates of growth.", "celsius": [150, 250, 350, 450], "gas_pressure_Pa": 10, "log10_collisions_with_a_site_per_second": [4.3, 4.2, 4.2, 4.1], "the_whole_molecule": {"vibrations": "calculated", "entropy_of_adsorption_J_per_mol_K_at_250_C_and_1_bar": -252, "desorption": {"log10_prefactor_per_second_at_250_C": 21.1, "arrhenius_activation_energy_eV_at_250_C": {"r²SCAN+rVV10": 4.52, "rev-vdW-DF2": 4.02, "optB88-vdW": 3.84}, "log10_rate_constant_per_second": {"r²SCAN+rVV10": [-32.8, -22.4, -15.5, -10.5], "rev-vdW-DF2": [-26.8, -17.6, -11.4, -7.0], "optB88-vdW": [-24.6, -15.9, -9.9, -5.7], "spread": [8.2, 6.5, 5.6, 4.8]}}, "log10_share_of_sites_taken_if_it_did_not_react": {"r²SCAN+rVV10": [0.0, 0.0, 0.0, 0.0], "rev-vdW-DF2": [0.0, 0.0, 0.0, 0.0], "optB88-vdW": [0.0, 0.0, 0.0, 0.0], "spread": [0.0, 0.0, 0.0, 0.0]}}, "reactions": [{"equation": "SiPh(OMe)₃ → SiPh(OMe)₂* + OMe*", "note": "By r²SCAN+rVV10 at 450 °C its product mostly falls back, so its rate rests on the assumed further step, and would be higher if that is quicker, as when its parts move apart on the metal or one of them desorbs.", "vibrations": "calculated", "over_its_transition_state_from_the_bound_molecule": {"log10_prefactor_per_second_at_250_C": 12.2, "arrhenius_activation_energy_eV_at_250_C": {"r²SCAN+rVV10": 0.48, "rev-vdW-DF2": 0.41, "optB88-vdW": 0.48}, "log10_rate_constant_per_second": {"r²SCAN+rVV10": [6.5, 7.6, 8.3, 8.9], "rev-vdW-DF2": [7.3, 8.2, 8.9, 9.3], "optB88-vdW": [6.5, 7.6, 8.3, 8.9], "spread": [0.8, 0.6, 0.6, 0.4]}}, "log10_reverse_rate_constant_per_second": {"r²SCAN+rVV10": [0.1, 2.5, 4.1, 5.3], "rev-vdW-DF2": [0.7, 3.0, 4.5, 5.6], "optB88-vdW": [0.4, 2.8, 4.3, 5.5], "spread": [0.6, 0.5, 0.4, 0.3]}, "log10_rate_of_first_reaching_its_product_per_site_per_second": {"r²SCAN+rVV10": [4.3, 4.2, 4.2, 4.1], "rev-vdW-DF2": [4.3, 4.2, 4.2, 4.1], "optB88-vdW": [4.3, 4.2, 4.2, 4.1], "spread": [0.0, 0.0, 0.0, 0.0]}, "log10_rate_per_site_per_second_if_it_were_the_only_reaction": {"r²SCAN+rVV10": [4.3, 4.2, 3.9, 3.5], "rev-vdW-DF2": [4.3, 4.2, 4.0, 3.6], "optB88-vdW": [4.3, 4.1, 3.8, 3.3], "spread": [0.0, 0.1, 0.2, 0.3]}}, {"equation": "SiPh(OMe)₃ → C₉H₁₃O₃Si* + H*, by C–H scission", "vibrations": "calculated and estimated", "over_its_transition_state_from_the_bound_molecule": {"log10_prefactor_per_second_at_250_C": 12.2, "arrhenius_activation_energy_eV_at_250_C": {"r²SCAN+rVV10": 0.77, "rev-vdW-DF2": 0.73, "optB88-vdW": 0.8}, "log10_rate_constant_per_second": {"r²SCAN+rVV10": [3.0, 4.7, 5.9, 6.8], "rev-vdW-DF2": [3.5, 5.2, 6.3, 7.1], "optB88-vdW": [2.6, 4.5, 5.7, 6.6], "spread": [0.9, 0.7, 0.6, 0.5]}}, "log10_reverse_rate_constant_per_second": {"r²SCAN+rVV10": [-4.5, -1.3, 1.0, 2.6], "rev-vdW-DF2": [-2.7, 0.2, 2.2, 3.7], "optB88-vdW": [-2.5, 0.4, 2.4, 3.8], "spread": [2.0, 1.7, 1.4, 1.2]}, "log10_chance_that_a_colliding_molecule_reacts_before_it_leaves": {"r²SCAN+rVV10": [0.0, 0.0, 0.0, 0.0], "rev-vdW-DF2": [0.0, 0.0, 0.0, 0.0], "optB88-vdW": [0.0, 0.0, 0.0, 0.0], "spread": [0.0, 0.0, 0.0, 0.0]}, "log10_rate_per_site_per_second_if_it_were_the_only_reaction": {"r²SCAN+rVV10": [3.0, 4.1, 4.2, 4.1], "rev-vdW-DF2": [3.4, 4.2, 4.2, 4.1], "optB88-vdW": [2.6, 4.0, 4.2, 4.1], "spread": [0.8, 0.2, 0.0, 0.0]}}]}, "notes_on_the_results": {"doubts": ["The bound molecule comes within 2.8 Å of its periodic image, so its energy includes that contact."]}, "run_times": ["placing of the adsorbate's starts, by geometry alone: 5 s on 4 vCPUs (Intel Xeon).", "relaxations with a learned potential, and not DFT, 2 runs (91 atoms): 2 to 34 s each on one shared H100.", "anneals by molecular dynamics, and relaxations with a learned potential, and not DFT, 3 runs (91 atoms): 15 to 77 s each on one shared H100.", "search for poses with the learned potential PET-MAD-S 1.6.0 and D3 (91 atoms): 871 s on 16 vCPUs (AMD EPYC).", "r²SCAN+rVV10 relaxation, with the learned potential PET-MAD choosing the steps, 9 runs (64 to 91 atoms): 137 to 1,462 s each on 16 vCPUs (AMD EPYC, Intel Xeon).", "r²SCAN+rVV10 single point, with a search for lower electronic states, 10 runs (64 to 91 atoms): 597 to 3,317 s each on 16 vCPUs (AMD EPYC, Intel Xeon).", "r²SCAN+rVV10 relaxation of a molecule in the DFT code, with the learned potential PET-MAD choosing the steps (27 atoms): 62 s on 16 vCPUs (AMD EPYC).", "r²SCAN+rVV10 single point of a molecule in the DFT code, with a search for lower electronic states (27 atoms): 47 s on 16 vCPUs (AMD EPYC).", "search for the step's paths with the learned potential PET-MAD and D3(BJ), 2 runs (91 atoms): 1,865 to 2,124 s each on 32 vCPUs (AMD EPYC).", "r²SCAN+rVV10 search for saddles and their ends in the DFT code, with the learned potential PET-MAD choosing the steps, 2 runs (91 atoms): 1,861 to 5,206 s each on 32 vCPUs (AMD EPYC, Intel Xeon).", "rev-vdW-DF2 single point, with a search for lower electronic states, 3 runs (64 to 91 atoms): 329 to 698 s each on 16 vCPUs (AMD EPYC, Intel Xeon).", "optB88-vdW single point, with a search for lower electronic states, 3 runs (64 to 91 atoms): 297 to 533 s each on 16 vCPUs (AMD EPYC, Intel Xeon).", "RPBE single point, with a search for lower electronic states, 3 runs (64 to 91 atoms): 290 to 640 s each on 16 vCPUs (AMD EPYC, Intel Xeon).", "rev-vdW-DF2 single point of a molecule in the DFT code, with a search for lower electronic states (27 atoms): 28 s on 16 vCPUs (AMD EPYC).", "optB88-vdW single point of a molecule in the DFT code, with a search for lower electronic states (27 atoms): 27 s on 16 vCPUs (AMD EPYC).", "RPBE single point of a molecule in the DFT code, with a search for lower electronic states (27 atoms): 16 s on 16 vCPUs (AMD EPYC).", "rev-vdW-DF2 single points on 3 structures in the DFT code, with a search for lower electronic states, 2 runs (91 atoms): 1,121 to 1,262 s each on 16 vCPUs (AMD EPYC).", "optB88-vdW single points on 3 structures in the DFT code, with a search for lower electronic states, 2 runs (91 atoms): 1,296 to 1,362 s each on 16 vCPUs (AMD EPYC).", "RPBE single points on 3 structures in the DFT code, with a search for lower electronic states, 2 runs (91 atoms): 1,400 to 2,162 s each on 16 vCPUs (AMD EPYC, Intel Xeon).", "r²SCAN+rVV10 force constants by finite differences in the DFT code, 20 runs (27 to 91 atoms): 387 to 7,483 s each on 16 vCPUs (AMD EPYC, Intel Xeon)."]}